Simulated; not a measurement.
{"formula": "La2CuSe", "space_group": "Cmcm", "property": "Bader charges", "method": {"name": "r²SCAN+rVV10, with Bader's analysis of the density", "program": "our DFT code", "known_error": "In our tests on over 100 crystals, our DFT code's and VASP's mean charges of an element differed by 0.01 e in the median, and by about 0.3 e at most, in perchlorates, where our DFT code's match a calculation with all the electrons."}, "notes": ["Sites are numbered by element in the order of the structure's list, and are given only where an element's atoms differ by 0.05 e or more.", "A Bader charge is not an oxidation state: in a salt it's usually smaller, and in an alloy it also counts how the atoms share the space.", "Our own script averages the atoms' charges, and gives any maximum of the density on a bond between two like atoms of a non-metal or metalloid to those atoms.", "Electrons between the atoms, as in an electride, count as an atom's unless the density has a maximum there."], "structure": {"cell": {"a": 4.102, "b": 23.912, "c": 4.403}, "sites": [["La", "4c", 0, 0.0636, 0.25], ["La", "4c", 0, 0.3167, 0.25], ["Cu", "4c", 0, 0.4668, 0.25], ["Se", "4c", 0, 0.1906, 0.25]], "relaxed_in": "r²SCAN+rVV10", "starting_structure": "a calculated one from the Alexandria database"}, "values": {"mean_charges_e": {"La": 1.36, "Cu": -1.2, "Se": -1.51}, "charges_of_unlike_sites_e": {"La1": 1.25, "La2": 1.47}, "mean_basin_volumes_Å3": {"La": 25.2, "Cu": 25.7, "Se": 31.8}}, "ground_state": {"method": "r²SCAN+rVV10", "program": "our DFT code", "energy_above_hull_meV_per_atom": 64, "magnetic_order": "none"}, "run_times": {"this_property": ["Our DFT code, r²SCAN+rVV10 single point with Bader charges (8 atoms, 480 k-points): 21 s on 16 vCPUs (AMD EPYC)."]}}